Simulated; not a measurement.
{"formula": "CsK2Ho(PO4)2", "space_group": "P-3m1", "property": "Seebeck coefficient against doping and temperature", "of": {"carriers": "electrons"}, "method": {"name": "Boltzmann equation at a constant relaxation time, on r²SCAN's bands with spin–orbit coupling", "program": "VASP 6.6.1 and BoltzTraP2 26.3.1", "known_error": "In our only tests with gaps over 1 eV in r²SCAN, on three oxides and TiCoSb, whose gaps reach 2.2 eV, it fell short of all 14 measured coefficients, typically by a third."}, "notes": ["The bands are VASP's, with its own PAW files, since our DFT code can't give spin–orbit coupling with the PAW files that we made to hold 4f in the core. So their gap without the coupling can differ from the ground state's.", "BoltzTraP2 interpolated the bands from 54 k-points that symmetry leaves distinct, and misses further points near the edges by about 1 meV.", "Each mass is that of one parabolic band with as many electrons and the same conductivity or Seebeck coefficient.", "The values without an axis are for grains of all orientations side by side.", "While one sign of carrier conducts, the coefficient depends on how the relaxation time changes with energy, and not on its length. The second set of values has scattering in proportion to the density of states, which in doped crystals missed measurements by more, nearly always falling short, and sometimes had the wrong sign.", "Doping only moves the Fermi level in the static crystal's bands, which is crude at 10²¹ per cm³. Phonon drag and polarons are left out, and whether the crystal can be so doped or so heated isn't calculated.", "The remaining notes are on the crystal's structure and ground state.", "Ho is calculated as trivalent, with its 4f electrons held in the core, so their moment and levels are left out. Its PAW file is pslibrary's, regenerated with an added f projector that was set by agreement with VASP.", "The gap in r²SCAN is usually too narrow, but the 4f levels that are left out, above all Pr's and Tb's, can really lie inside a wide gap, and make the real one narrower still."], "structure": {"cell": {"a": 5.651, "c": 7.955}, "sites": [["Cs", "1a", 0, 0, 0], ["K", "2d", "1/3", "2/3", 0.254], ["Ho", "1b", 0, 0, 0.5], ["P", "2d", "1/3", "2/3", 0.7313], ["O", "2d", "1/3", "2/3", 0.9214], ["O", "6i", 0.1849, 0.8151, 0.6624]], "relaxed_in": "r²SCAN", "starting_structure": "a measured one from the Crystallography Open Database"}, "values": {"net_doping_per_cm3": [1e+18, 1e+19, 1e+20, 1e+21], "seebeck_coefficient_microvolt_per_K": {"300 K": [-397, -208, -68, -25], "600 K": [-494, -299, -133, -49], "900 K": [-560, -364, -187, -74]}, "seebeck_coefficient_with_scattering_by_density_of_states_microvolt_per_K": {"300 K": [-347, -163, -36, -3], "600 K": [-434, -240, -70, -2], "900 K": [-485, -288, -106, -2]}, "seebeck_coefficient_by_axis_microvolt_per_K": {"a": {"300 K": [-397, -208, -68, -26], "600 K": [-494, -299, -134, -52], "900 K": [-562, -366, -188, -80]}, "c": {"300 K": [-398, -207, -67, -24], "600 K": [-493, -298, -131, -43], "900 K": [-557, -361, -183, -60]}}, "conductivity_over_relaxation_time_1e18_per_ohm_m_s": {"300 K": [0.058, 0.58, 5.4, 37], "600 K": [0.055, 0.55, 5.2, 35], "900 K": [0.051, 0.51, 4.8, 33]}, "conductivity_over_relaxation_time_by_axis_1e18_per_ohm_m_s": {"a": {"300 K": [0.058, 0.57, 5.4, 37], "600 K": [0.055, 0.55, 5.2, 36], "900 K": [0.051, 0.51, 4.8, 34]}, "c": {"300 K": [0.059, 0.58, 5.5, 36], "600 K": [0.056, 0.56, 5.2, 34], "900 K": [0.052, 0.51, 4.8, 31]}}, "fermi_level_above_the_conduction_band_bottom_eV": {"300 K": [-0.05, 0.02, 0.15, 0.48], "600 K": [-0.17, -0.04, 0.13, 0.47], "900 K": [-0.3, -0.12, 0.1, 0.45]}, "conductivity_mass_in_electron_masses": {"300 K": [0.49, 0.49, 0.52, 0.76], "600 K": [0.51, 0.51, 0.54, 0.8], "900 K": [0.55, 0.55, 0.58, 0.86]}, "seebeck_mass_in_electron_masses": {"300 K": [0.47, 0.48, 0.5, 0.84], "600 K": [0.5, 0.5, 0.55, 0.82], "900 K": [0.56, 0.56, 0.61, 0.85]}, "highest_power_factor_over_relaxation_time_1e10_W_per_m_K2_s": {"300 K": 3.1, "600 K": 11, "900 K": 21}, "doping_at_that_power_factor_per_cm3": {"300 K": 4e+20, "600 K": 4e+20, "900 K": 4e+20}, "seebeck_coefficient_at_that_power_factor_microvolt_per_K": {"300 K": -43, "600 K": -78, "900 K": -109}, "with_a_coefficient_of_at_least_100_microvolt_per_K": {"highest_power_factor_over_relaxation_time_1e10_W_per_m_K2_s": {"300 K": 2.8, "600 K": 10}, "doping_at_that_power_factor_per_cm3": {"300 K": 3e+19, "600 K": 2e+20}, "seebeck_coefficient_at_that_power_factor_microvolt_per_K": {"300 K": -128, "600 K": -100}}, "gap_of_these_bands_eV": 5.8}, "ground_state": {"method": "r²SCAN", "program": "our DFT code", "energy_above_hull_meV_per_atom": 0, "magnetic_order_without_4f_moments": "none"}, "notes_on_the_results": {"notes": ["The bands have a gap of 5.80 eV, against a gap of 5.81 eV without spin–orbit coupling. The 4f electrons of Ho are held in the core. That leaves out their moments, which would scatter the carriers, and their levels, which may lie in the gap and trap them.", "Within 0.3 eV of their bottom, the conduction bands have minima at Γ (one valley) and at Γ (one valley, 0.24 eV higher).", "The highest power factor is sought among the dopings of 10¹⁷ to 10²¹ per cm³ that give the coefficient the carriers' own sign, and leave the Fermi level within 0.5 eV of the gap. At 300 and 600 K its coefficient is under 100 μV/K in size, so the carriers' own conduction of heat would leave a poor thermoelectric."]}, "run_times": {"this_property": ["VASP, r²SCAN single point, 2 runs (14 atoms): 71 s (36 k-points, light settings) and 3.0 min (108 k-points) on 4 vCPUs (AMD EPYC).", "VASP, r²SCAN single point with band energies (14 atoms, 48 k-points, bands at 44 k-points): 6.1 min on 4 vCPUs (AMD EPYC).", "VASP, r²SCAN+SOC single point with band energies, 3 runs (14 atoms, 48 k-points): from 5.9 min (bands at 3 k-points) to 12 min (bands at 56 k-points) on 16 vCPUs, summing to 29 min.", "BoltzTraP2, band interpolation and Boltzmann transport (14 atoms, 10 bands, 54 irreducible k-points): 7 s on 4 vCPUs (AMD EPYC).", "BoltzTraP2, band interpolation and search for valleys (14 atoms, 10 bands, 54 irreducible k-points): 4 s on 4 vCPUs (AMD EPYC).", "Together these used 8.4 vCPU-hours."]}}